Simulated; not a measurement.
{"formula": "MgPd2In3", "space_group": "Cmcm", "property": "relaxed structure and formation energy", "method": {"name": "r²SCAN", "program": "dft", "known_error": "On alloys and other crystals with few anions or none in our tests, it missed measured formation enthalpies by 0.05 eV per atom and volumes by 1.5% on average. Its competing phases and elements may have used any of our builds. Put on one zero, their energies agreed within 0.13 meV per atom in nine of ten, but about one magnetic run in fifty ended in another state."}, "notes": ["A learned potential took the relaxation's first steps, and DFT finished it. No distortion of lower symmetry was looked for, except any that an order of spins or orbitals brings, so the crystal may be unstable against one.", "The hull is built from a list of measured and predicted phases of these elements, in the same method. Most of those were relaxed by a learned potential and then loosely by DFT, which in a few left the potential's cell as it was.", "In our tests the cohesive energies of 22 transition metals missed by 0.4 eV per atom on average, and a compound carries its elements' errors in proportion.", "The states at the Fermi level are averaged over about 0.1 eV.", "A label such as In1 counts that element's sites, in the structure's order.", "The formation energy is relative to hcp Mg, fcc Pd (ferromagnetic in r²SCAN, unlike the real metal; the moments lower that metal by about 10 meV per Pd atom) and tetragonal In.", "Our list of phases has no other structure of this formula, so none was compared."], "values": {"formation_energy_eV_per_atom": -0.508, "energy_above_hull_meV_per_atom": 18, "cohesive_energy_eV_per_atom": 3.36, "band_gap_eV": 0.0, "states_at_fermi_level_per_eV_per_atom": 0.22, "unenhanced_sommerfeld_coefficient_mJ_per_K2_per_mol_of_atoms": 0.52, "density_g_per_cm3": 7.76, "volume_Å3_per_atom": 20.75, "magnetic_order": "none", "dimensions_of_bonding": 3, "is_polar": false, "nearest_neighbours_Å": {"Pd–In": 2.7, "Mg–Pd": 2.74}, "neighbours": {"Mg": "6 Pd (2 at 2.74 and 4 at 2.75 Å) and 4 In (2 at 3.14 and 2 at 3.16 Å)", "Pd": "5 In at 2.70 to 2.82 Å, 3 Mg (1 at 2.74 and 2 at 2.75 Å) and 3 Pd (1 at 3.01 and 2 at 3.11 Å)", "In1": "2 Pd at 2.80 Å, 4 In (2 at 2.94 and 2 at 3.14 Å) and 2 Mg at 3.16 Å", "In2": "4 Pd (1 at 2.70, 1 at 2.72 and 2 at 2.82 Å), 5 In (2 at 3.10, 1 at 3.14 and 2 at 3.21 Å) and 1 Mg at 3.14 Å"}, "shortest_distances_of_other_pairs_Å": {"Mg–Mg": 3.37}, "lowest_mixture_of_other_formulas": [{"formula": "MgPd2In2", "space_group": "P-3m1", "share_of_atoms": 0.504, "formation_energy_eV_per_atom": -0.617, "structure_is_from": "Alexandria"}, {"formula": "Pd3In7", "space_group": "Im-3m", "share_of_atoms": 0.351, "formation_energy_eV_per_atom": -0.458, "structure_is_from": "the Materials Project"}, {"formula": "Mg5Pd2In4", "space_group": "Pbam", "share_of_atoms": 0.145, "formation_energy_eV_per_atom": -0.38, "structure_is_from": "Alexandria"}], "energy_above_that_mixture_meV_per_atom": 18}, "structure": {"cell": {"a": 12.55, "b": 8.662, "c": 4.582}, "sites": [["Mg", "4c", 0, 0.143, 0.25], ["Pd", "8g", 0.1199, 0.8783, 0.25], ["In", "4c", 0, 0.606, 0.25], ["In", "8g", 0.2498, 0.6294, 0.25]], "relaxed_in": "r²SCAN", "before_relaxation": {"source": "a calculated one from the Alexandria database", "space_group": "Cmcm", "cell": {"a": 12.616, "b": 8.748, "c": 4.627}, "sites": [["Mg", "4c", 0, 0.1441, 0.25], ["Pd", "8g", 0.119, 0.8792, 0.25], ["In", "4c", 0, 0.6049, 0.25], ["In", "8g", 0.2488, 0.6291, 0.25]]}}, "notes_on_the_results": {"notes": ["The relaxed crystal is itself among the listed phases, one from Alexandria.", "No lower state came from starting with parallel spins."]}, "run_times": {"relaxation_and_ground_state": ["The learned potential PET-MAD, first guess at the structure, which DFT may not use (12 atoms): 14 s on 4 vCPUs (AMD EPYC).", "r²SCAN single point, 5 runs (12 atoms): from 9 s (120 k-points, light settings) to 25 s (336 k-points) on 4 vCPUs (AMD EPYC), summing to 84 s.", "r²SCAN relaxation, 2 runs (12 atoms): 10 s (150 k-points, 5 steps) and 16 s (336 k-points, 4 steps) on 16 vCPUs (AMD EPYC).", "r²SCAN single point with band energies (12 atoms, 225 k-points, bands at 164 k-points): 13 s on 16 vCPUs (AMD EPYC).", "Together these used 17 vCPU-minutes."]}}